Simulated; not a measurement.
{"formula": "ZnSnF6", "space_group": "R-3", "property": "doping limits", "method": {"name": "r²SCAN supercells of the charged native defects, at one k-point, corrected for their size, and set against HSE06's band edges", "program": "VASP 6.6.1, with our DFT code for the band edges and the permittivity, and pydefect 0.10.1 for the correction", "known_error": "Where two crystals' limits differed by 0.75 eV or more, the one with the lower value had reached the higher measured carrier density in 26 of 26 p-type pairs, mostly against three oxides, and 36 of 47 n-type ones, and in wide gaps the limits can be too hopeful by 0.7 eV or more."}, "notes": ["The limits are from vacancies of Zn, Sn and F; the vacancy of a whole SnF₆ ion; interstitial Zn, Sn and F; the antisites F on Zn, F on Sn, Zn on F, Sn on F, Sn on Zn and Zn on Sn. Net charges are in brackets, with any spin. With its electrons paired, each is taken at its usual charges, or, if it has none, at growing charges of both signs, up to one that is too great for it, and beyond 4 only as far as its ions' full charges lead. Unpaired electrons are tried where one of those states has a level for them. A listed state needn't be the defect's stable one anywhere in the gap, and at a high charge may include carriers that the host traps beside it. No molecular ion was calculated as an interstitial. The supercell has 64 atoms, and its images lie 10.3 Å apart. There, at one mean-value k-point, away from Γ, VASP relaxed 80 defect structures with PBEsol, and then, with r²SCAN, each defect's best at each charge that it held. A relaxation stops, often at its first step in the second functional, once it is predicted to gain under 4 meV more in the first or 8 meV in the second, and that gain is counted. One that runs out of steps may have up to 50 meV left. The size correction (after Kumagai and Oba) uses a static permittivity of 5.7 to 6.4 by axis.", "A limit is the Fermi level at which the first of these native defects costs nothing, and says nothing of whether a dopant dissolves or is shallow. The growth may be as rich in F as the element is at 0 K, and isn't limited by the hot gas.", "The remaining notes are on the crystal's structure and ground state.", "The gap of a halide in r²SCAN is typically 25 to 35% too narrow, by our tests."], "caution": "Some of these results are doubtful; see the notes after them.", "structure": {"cell": {"a": 5.137, "c": 13.936}, "sites": [["Zn", "3a", 0, 0, 0], ["Sn", "3b", 0, 0, 0.5], ["F", "18f", 0.0037, 0.373, 0.2488]], "relaxed_in": "r²SCAN", "starting_structure": "a calculated one from the Materials Project"}, "values": {"host_band_gap_eV": 6.36, "p_type_limit_above_valence_band_eV": 0.45, "n_type_limit_below_conduction_band_eV": null, "growth_for_these_limits": "the best for each doping", "are_only_lower_bounds": true}, "ground_state": {"method": "r²SCAN", "program": "our DFT code", "energy_above_hull_meV_per_atom": 0, "magnetic_order": "none"}, "notes_on_the_results": {"notes": ["Aligned by the mean electrostatic potential, HSE06's valence-band top lies 1.34 eV below r²SCAN's, and its conduction-band bottom 0.41 eV above r²SCAN's, whose gap is 4.61 eV with the supercell's settings. These values leave out spin–orbit coupling, which hardly changes the ground state's gap. The chemical potentials are bounded by the crystal's competing phases, calculated in our DFT code with r²SCAN at 0 K. Any lower form of its own formula is ignored.", "p-type limit: 0.45 eV, counted from the valence-band top into the gap. With the Fermi level there, Sn on Zn (2+) costs nothing. This is in the growth that favours p-type doping most, with chemical potentials, counted from the elements at 0 K, of −7.77 eV for Zn, −13.74 eV for Sn and 0.00 eV for F, in equilibrium with F₂ and solid ZnF₂ from the Materials Project.", "In that growth, with the Fermi level at the valence-band top, the formation energies, in the order in which the donors would pin it, are −0.91 eV for Sn on Zn (2+), −0.88 eV for interstitial Zn (2+), −0.38 eV for the SnF₆ vacancy (2+), 0.45 eV for Zn on F (3+), 0.23 eV for interstitial F (+), 0.23 eV for the F vacancy (+), 1.42 eV for interstitial Sn (4+), 4.38 eV for Sn on F (5+), 4.09 eV for interstitial Sn (3+, spin 1/2), 6.16 eV for Sn on F (4+, spin 1/2), 3.67 eV for Zn on F (2+, spin 1/2), 7.07 eV for Sn on F (3+), 6.23 eV for interstitial Sn (2+), 3.13 eV for F on Sn (+), 3.24 eV for F on Zn (+), 3.33 eV for Sn on Zn (+, spin 1/2), 4.04 eV for interstitial Zn (+, spin 1/2), 10.55 eV for Sn on F (2+, spin 1/2), 7.31 eV for Zn on F (+) and 14.05 eV for Sn on F (+). Sn on Zn (2+) has 6 F at 1.98 Å, where Zn had 6 F at 2.02 Å.", "n-type limit: not settled, since the whole cell rearranged around one form of F on Zn (3−), which might pin first. The structures that did settle put it at −0.22 eV or more, counted from the conduction-band bottom into the gap. Only with the Fermi level at that value would the Zn vacancy (2−) and Zn on Sn (2−) cost nothing. This is with chemical potentials, counted from the elements at 0 K, of −1.44 eV for Zn, −0.93 eV for Sn and −3.19 eV for F, in equilibrium with solid Sn₃F₈ from the Materials Project.", "In that growth, with the Fermi level at the conduction-band bottom, the formation energies, in the order in which the acceptors would pin it, are 0.44 eV for the Zn vacancy (2−), 0.44 eV for Zn on Sn (2−), 0.25 eV for the F vacancy (−), 0.46 eV for interstitial F (−), 3.99 eV for Sn on F (3−), 6.36 eV for the Sn vacancy (4−), 7.77 eV for F on Sn (4−, spin 1/2), 6.00 eV for F on Zn (3−), 4.45 eV for F on Zn (2−, spin 1/2), 2.44 eV for Zn on F (−), 7.67 eV for the Sn vacancy (3−, spin 1/2), 3.21 eV for Zn on Sn (−, spin 1/2), 3.27 eV for Sn on F (−), 9.99 eV for F on Sn (3−), 4.66 eV for the Zn vacancy (−, spin 1/2), 11.74 eV for F on Sn (2−, spin 1/2), 7.78 eV for F on Zn (−) and 15.59 eV for F on Sn (−, spin 1). Where a defect costs more at a greater charge, by these energies it never takes that charge with the Fermi level in the gap. For F on Sn (5−) there is only a rough estimate from PBEsol, by which it would pin the Fermi level later. Around the Zn vacancy (2−), its 6 nearest F (at first 2.02 Å away) move about 0.1 Å outwards.", "HSE06 often falls short in a gap this wide. DD-RSH-CAM, a hybrid whose exact exchange follows the crystal's screening in r²SCAN, puts the band edges 10.7 eV apart, by our DFT code and without spin–orbit coupling. With its edges in place of HSE06's, the same defects would give a p-type limit of 3.69 eV. That can't be trusted across so large a difference, but the limits from HSE06 are probably too hopeful.", "F on Zn (3+), F on Zn (2+), F on Sn (3+) and F on Sn (2+) are left out, since each doesn't hold that charge here, and takes electrons from the valence band or from distant atoms. Zn on F (3−), Zn on F (2−) and Sn on F (2−) are left out, since each doesn't hold that charge here, and gives electrons to the conduction band or to distant atoms. Whether a defect holds a charge was tested only in PBEsol or r²SCAN, so a state that is left out might be held with the Fermi level between r²SCAN's band edge and HSE06's. The p-type limit lies beyond r²SCAN's own band edge, so such a state could pin the Fermi level sooner. One of the runs for each of F on Sn (3+) and F on Sn (−, spin 1) gave no usable energy, so a cheaper form may have been missed.", "A self-trapped hole in the perfect crystal, which isn't counted here, costs nothing with the Fermi level 1.14 eV above the valence-band top, so by this method it pins the Fermi level there first."]}, "run_times": {"this_property": ["Our DFT code, r²SCAN single point (8 atoms, 98 k-points): 6 s on 4 vCPUs (AMD EPYC).", "Our DFT code, HSE06 single point (8 atoms, 4×4×4 k-mesh): 11 s on 16 vCPUs (AMD EPYC).", "Our DFT code, r²SCAN single point with band energies (8 atoms, 6×6×6 k-mesh, bands at 4 k-points): 7 s on 4 vCPUs (AMD EPYC).", "Our DFT code, r²SCAN DFPT Γ-point phonons, permittivity and Born charges with their ground state (8 atoms, 98 k-points, further k-points of its own for the field's response): 11 s on 16 vCPUs (AMD EPYC).", "pydefect, finite-size charge corrections, 117 runs: 2 to 4 s each on 4 vCPUs, summing to 4.1 min.", "Our DFT code, r²SCAN DFPT permittivity and Born charges with their ground state (8 atoms, 98 k-points, further k-points of its own for the field's response): 6 s on 16 vCPUs (AMD EPYC).", "Our DFT code, RPA@r²SCAN dielectric matrix at one q-point with its ground state (8 atoms, 4 k-points, 953 empty bands, 150 eV screening cutoff): 7 s on 16 vCPUs (AMD EPYC).", "Our DFT code, DD-RSH-CAM single point (8 atoms, 4×4×4 k-mesh): 16 s on 16 vCPUs (AMD EPYC).", "Its runs, timed or not, include those on the perfect crystal, and any on an element, but not those behind its hull of competing phases."]}}